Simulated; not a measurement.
{"formula": "Cs2Np3O8(SeO3)2", "space_group": "P-1", "property": "refractive index and optical absorption", "method": {"name": "r²SCAN by independent particles, moved to HSE06's gap, without excitons, local fields, phonons or spin–orbit coupling", "program": "dft", "known_error": "We have no test on magnets, and in our tests on 54 other crystals with direct gaps over 1.2 eV, it missed the refractive index measured below the gap by 3% on average."}, "notes": ["Spin–orbit coupling, which is left out, splits a partly filled f shell, and may change the gap and this spectrum markedly.", "The onsets share the error of HSE06's gap. We have no test on such magnets, and in our tests on four magnetic dioxides of actinides HSE06 missed the measured gap by 0.3 eV on average.", "The remaining notes are on the crystal's structure and ground state.", "A partly filled 5f shell has several states in r²SCAN, and a calculation can end in one that is up to 0.1 eV per atom above the lowest, with another gap and another ranking of the magnetic orders.", "The ground state's moments on neptunium are the spins alone, without the orbital moments that spin–orbit coupling brings. The real moments on neptunium, and their order, may be quite different, or they may vanish.", "r²SCAN puts the filled 5f levels of neptunium too high and the empty ones too low, so the real gap may be much wider than r²SCAN's, as it was by 1.5 to 2 eV in our tests of three dioxides.", "With spin–orbit coupling a gap in r²SCAN is usually too narrow, so it needn't be nearer the real one than the gap without.", "r²SCAN can choose the wrong magnetic order, or give one to a crystal that really has none."], "caution": "Some of these results are doubtful; see the notes after them.", "structure": {"cell": {"a": 6.911, "b": 7.737, "c": 8.661, "alpha": 112.21, "beta": 99.21, "gamma": 100.57}, "sites": [["Cs", "2i", 0.2917, 0.6527, 0.1926], ["Np", "1a", 0, 0, 0], ["Np", "2i", 0.406, 0.81, 0.7745], ["Se", "2i", 0.1451, 0.3205, 0.4435], ["O", "2i", 0.0282, 0.7401, 0.7478], ["O", "2i", 0.052, 0.1765, 0.9153], ["O", "2i", 0.2326, 0.5611, 0.4996], ["O", "2i", 0.3161, 0.9814, 0.0246], ["O", "2i", 0.3249, 0.2262, 0.3582], ["O", "2i", 0.3716, 0.982, 0.6902], ["O", "2i", 0.4285, 0.6258, 0.8482]], "relaxed_in": "r²SCAN", "starting_structure": "a guess, made by putting other elements into another crystal's structure, and relaxing or resizing it with learned potentials"}, "values": {"refractive_index_at_long_wavelengths": 1.79, "electronic_permittivity": 3.22, "refractive_index_at_589_nm": 1.83, "refractive_index_at_589_nm_by_polarisation": {"at 13° from c": 1.78, "at 53° from b": 1.84, "at 36° from a": 1.88}, "birefringence_at_long_wavelengths": 0.09, "birefringence_at_589_nm": 0.095, "abbe_number": 28, "onset_of_direct_absorption_at_1_per_μm_eV": 3.75, "onset_above_band_gap_eV": 0.33, "onset_of_direct_absorption_at_10_per_μm_eV": 4.57, "direct_absorption_at_589_nm_per_μm": 0, "efficiency_of_an_ideal_solar_cell_0.5_μm_thick_by_direct_absorption_percent": 0.8}, "ground_state": {"method": "r²SCAN", "program": "dft", "energy_above_hull_meV_per_atom": 0, "magnetic_order": "antiferromagnetic"}, "notes_on_the_results": {"notes": ["Every transition is moved up by 2.30 eV, which makes the least direct gap 3.41 eV, as in HSE06. That is also its band gap.", "The transition across r²SCAN's least direct gap is forbidden or nearly so: its Kane energy 2|p|²/m is under 0.01 eV. No transition at that point up to 3.0 eV higher has a mean Kane energy of 1 eV.", "Direct absorption that is under 1 per μm, but can still matter in a thick piece, begins at the least direct gap of 3.41 eV.", "Some polarisation reaches 1 per μm at 3.45 eV, and at 5.04 eV all of them do, a spread of 1.58 eV. The first polarisation lies at 47° from c and the last at 24° from b, 89° apart. In between, the strongest absorption falls back to 0.53 per μm, at 4.11 eV.", "Up to 10 eV, the mean ε₂, smoothed by 0.1 eV, has peaks of 2.1 at 4.8 eV, 1.8 at 5.3 eV and 2.9 at 9.1 eV.", "The shift exceeds the gap that it corrects, so the strength of the absorption near the edge is uncertain. Where that absorption is strong, the index is uncertain too, even at long wavelengths. In a magnet one shift for all transitions is crude, and those within an ion's own shell, which colour many such crystals, are missing. With Np, spin–orbit coupling could lower the edge by anything from almost nothing to about 1.2 eV, and no value from this spectrum is corrected for that. If p, d or f levels of Np form a band edge, spin–orbit coupling mixes them, which can brighten a weak or forbidden transition, though not one that parity forbids, and can shrink the spread between polarisations. r²SCAN misplaces the f levels of Np, so the transitions from or to them are unreliable.", "The remaining notes are on the crystal's structure and ground state.", "The ground state's band edges weren't searched for again with spin–orbit coupling, so its gap with that may be too wide."]}, "run_times": {"this_property": ["HSE06 single point with band energies, 2 runs (42 atoms, 12 k-points, bands at 6 k-points, spin-polarised): 52 to 54 min each on 32 vCPUs (Intel Xeon).", "PBEsol+U single point, 2 runs (42 atoms, 4 k-points, spin-polarised): 75 s to 3.4 min each on 4 vCPUs (Intel Xeon).", "PBEsol+U search for the lowest filling of the orbitals (42 atoms, 4 k-points, spin-polarised, light settings): 23 min on 4 vCPUs (Intel Xeon).", "r²SCAN single point with independent-particle optics, 2 runs (42 atoms, 48 k-points, spin-polarised): 5.4 min (1 k-point for the optics, 130 empty bands) and 2.1 h (229 empty bands, k·p interpolation between the k-points) on 16 vCPUs (Intel Xeon).", "Together these used 94 vCPU-hours."]}}